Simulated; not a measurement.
{"formula": "Ca5Au6Zn", "space_group": "Immm", "property": "orbital make-up of the electronic states", "method": {"name": "r²SCAN, with Löwdin's projections of the states", "program": "our DFT code", "known_error": "In our tests on 61 crystals, our DFT code and VASP agreed within 0.05 eV on a centre and 1 point on a share nine times in ten, but another choice of orbitals often changes a share by 10 to 60% of itself, and typically moves a centre by 0.1 eV, or by 0.3 for an early metal's d and 0.7 for a metal's p."}, "notes": ["Our DFT code projects the states on free atoms' orbitals, made orthogonal by Löwdin's method, and our own script averages over energy, so counts and shares are approximate.", "A shell's centre is the mean energy of the middle 80% of its filled states, over all its element's atoms, and its marks are the means around their 10% and 90% points. Its count includes its share of the bonds, so a formally empty shell has one too.", "In our tests against measurement (in arXiv:1505.05245 and arXiv:2007.11150), r²SCAN put the d states of Zn and Cd 1.6 to 3.2 eV too high.", "Energies are from the Fermi level, and states are counted down to −12 eV, or −17 for Zn 3d. A shell may have gaps between its marks, so its centre is a mean and needn't be a level. Weight in a distant band can pull a mark far out, and the centre too.", "Densities of states are of both spins, and are converged to about 5%, except beside narrow peaks and in dips. Those at the Fermi level are averaged over about 0.1 eV, so beside a steep edge they take in its tail.", "The empty d shell of Ca is projected on for the shares, and not for the counts.", "The d shell of Ca is wide enough to take in part of the neighbours' states, so its weight at the Fermi level can be too high.", "These states are calculated without spin–orbit coupling, which would split Au 5d."], "caution": "Some of these results are doubtful; see the notes after them.", "values": {"filled_shells": {"Au 5d": {"electrons_per_atom": 9.8, "centre_eV": -4.74, "lower_mark_eV": -5.5, "upper_mark_eV": -3.9}, "Zn 3d": {"electrons_per_atom": 10.0, "centre_eV": -7.45, "lower_mark_eV": -7.6, "upper_mark_eV": -6.9}}, "states_at_the_fermi_level_per_eV_per_atom": 0.52, "mean_states_per_eV_per_atom_in_ranges_from_the_fermi_level": {"−1.5 to 0 eV": 0.28, "−0.3 to 0 eV": 0.48, "0 to 0.3 eV": 0.58, "0 to 1.5 eV": 0.5}, "shares_at_the_fermi_level_percent": {"Ca 3d": 43, "Au 5d": 4, "the rest": 53}, "states_at_the_fermi_level_per_eV_per_atom_of_its_element": {"Ca 3d": 0.53, "Au 5d": 0.043, "Zn 3d": 0.006}}, "structure": {"cell": {"a": 5.056, "b": 7.07, "c": 14.87}, "sites": [["Ca", "2a", 0, 0, 0], ["Ca", "4i", 0, 0, 0.3254], ["Ca", "4j", 0.5, 0, 0.1646], ["Au", "4h", 0, 0.2268, 0.5], ["Au", "8l", 0, 0.2754, 0.1516], ["Zn", "2d", 0.5, 0, 0.5]], "relaxed_in": "r²SCAN", "starting_structure": "a calculated one from the Alexandria database"}, "ground_state": {"method": "r²SCAN", "program": "our DFT code", "energy_above_hull_meV_per_atom": 84, "magnetic_order": "none"}, "notes_on_the_results": {"notes": ["Within 1.5 eV of the Fermi level the density of states, per eV and atom and averaged over about 0.1 eV, is highest (0.60) at +0.15 eV. Within 1.5 eV of the Fermi level it is lowest (0.17) at the lower end of that range.", "The rest of the states lies in shells that aren't named, such as most elements' outer s, or in no orbital, as between the atoms. At the Fermi level it is so large that the named shells are a poor description. Most metals' empty p shells aren't projected on, so their neighbours' counts and shares take in part of that weight.", "The remaining notes are on the crystal's structure and ground state.", "The crystal's relaxation began in space group C2/m with 12 atoms in the primitive cell, and ended within 0.03 Å of the higher symmetry of space group Immm."]}, "run_times": {"this_property": ["Our DFT code, r²SCAN single point with density of states, 2 runs (12 atoms, 288 k-points, 1,694-point k-mesh for the density of states): 50 s to 2.0 min each on 16 vCPUs.", "Of these, the runs added for the analysis of the shells (methods run: r²SCAN) used 13 vCPU-minutes.", "Of these, the runs added for the analysis of the Fermi level (methods run: r²SCAN) used 33 vCPU-minutes.", "A calculation may also rest on runs that weren't added for it."]}}